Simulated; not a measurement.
{"formula": "Ni5Pd", "space_group": "Cmmm", "property": "Bader charges", "method": {"name": "r²SCAN, with Bader's analysis of the density", "program": "our DFT code", "known_error": "In our tests on over 100 crystals, our DFT code's and VASP's mean charges of an element differed by 0.01 e in the median, and by about 0.3 e at most, in perchlorates, where our DFT code's match a calculation with all the electrons."}, "notes": ["Sites are numbered by element in the order of the structure's list, and are given only where an element's atoms differ by 0.05 e or more.", "A Bader charge is not an oxidation state: in a salt it's usually smaller, and in an alloy it also counts how the atoms share the space.", "Our own script averages the atoms' charges, and gives any maximum of the density on a bond between two like atoms of a non-metal or metalloid to those atoms.", "Electrons between the atoms, as in an electride, count as an atom's unless the density has a maximum there.", "The remaining notes are on the crystal's structure and ground state.", "r²SCAN can give a metal moments that are too large, or that the real one lacks, and can choose the wrong order."], "values": {"mean_charges_e": {"Ni": 0.08, "Pd": -0.39}, "charges_of_unlike_sites_e": {"Ni1": 0.13, "Ni2": 0.07, "Ni3": 0.07}, "mean_basin_volumes_Å3": {"Ni": 10.7, "Pd": 14.6}}, "structure": {"cell": {"a": 3.57, "b": 10.667, "c": 3.571}, "sites": [["Ni", "2a", 0, 0, 0], ["Ni", "4i", 0, 0.3283, 0], ["Ni", "4j", 0, 0.172, 0.5], ["Pd", "2c", 0.5, 0, 0.5]], "relaxed_in": "r²SCAN", "starting_structure": "a calculated one from the Alexandria database"}, "ground_state": {"method": "r²SCAN", "program": "our DFT code", "energy_above_hull_meV_per_atom": 33, "magnetic_order": "ferromagnetic"}, "run_times": {"this_property": ["Our DFT code, r²SCAN single point with Bader charges (6 atoms, 1,344 k-points, spin-polarised): 1.9 min on 4 vCPUs (AMD EPYC)."]}}